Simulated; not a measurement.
{"formula": "Sr2BiZrO6", "space_group": "P2_1/c", "property": "phonon spectrum", "method": {"name": "harmonic phonons by finite displacements in r²SCAN", "program": "Our DFT code for the forces and phonopy 4.13 for the interpolation, with our own scripts for the force constants and sums", "known_error": "In our tests of r²SCAN, 11 of 136 crystals with a measured structure had an imaginary mode, and in 7 crystals whose lowest mode was at 20i to 73i cm⁻¹, VASP's lay within 9 cm⁻¹ of it."}, "notes": ["The force constants are from frozen waves at 8 distinct wavevectors, on a superlattice that is at least 11 Å across.", "The electrons are smeared by 0.15 eV, which weakens any anomaly that comes from the Fermi surface.", "The zone's boundary is listed only where a wave doubles the cell.", "In a metal an imaginary mode can depend on the functional: in our test on a compound without moments, one of about 70i cm⁻¹ in r²SCAN was a real 75 in PBEsol.", "The k-points can move a metal's low modes far: in our tests a denser mesh raised one by half in one metal, and made a large imaginary one real in another.", "The dispersion's lines are in the reciprocal axes of the conventional cell, and run from Γ up to the wave that doubles the primitive cell. A point with * is interpolated, which is least sure for the lowest branches, and can make a real mode imaginary.", "A negative frequency is an imaginary one.", "Wavevectors q are in the reciprocal axes of the conventional cell.", "The vibrations are calculated without spin–orbit coupling, which can shift them with such heavy atoms."], "caution": "Some of these results are doubtful; see the notes after them.", "values": {"has_imaginary_modes": true, "most_imaginary_frequency_cm-1": -433, "most_imaginary_at": "q = (0, 1/2, 1/2)", "highest_frequency_cm-1": 681, "optical_frequencies_at_gamma_cm-1": [-85, 78, 86, 94, 103, 108, 108, 112, 116, 117, 118, 121, 137, 142, 145, 153, 165, 178, 180, 181, 182, 183, 195, 201, 202, 216, 231, 239, 243, 246, 260, 266, 283, 290, 292, 298, 300, 308, 326, 334, 336, 369, 377, 383, 390, 401, 403, 412, 415, 416, 430, 438, 495, 495, 501, 678, 680], "frequencies_at_zone_boundary_cm-1": {"q = (0, 1/2, 1/2)": [-433, -433, 60, 60, 77, 77, 81, 81, 94, 94, 95, 95, 115, 115, 139, 139, 151, 151, 163, 163, 166, 166, 176, 176, 179, 179, 203, 203, 210, 210, 234, 234, 246, 246, 256, 256, 296, 296, 321, 321, 328, 328, 344, 344, 354, 354, 395, 395, 408, 408, 431, 431, 436, 436, 466, 466, 475, 475, 655, 655], "q = (1/2, 0, 0)": [-432, -428, 64, 64, 72, 82, 82, 90, 91, 94, 99, 99, 106, 116, 131, 132, 146, 149, 149, 152, 163, 165, 171, 177, 187, 188, 204, 206, 208, 208, 216, 219, 257, 262, 263, 264, 293, 295, 307, 312, 314, 316, 340, 344, 348, 356, 404, 407, 425, 427, 428, 430, 433, 439, 456, 465, 470, 471, 653, 654], "q = (0, 1/2, 0)": [-311, -311, 72, 72, 78, 78, 85, 85, 90, 90, 105, 105, 113, 113, 122, 122, 143, 143, 149, 149, 173, 173, 176, 176, 185, 185, 198, 198, 220, 220, 236, 236, 254, 254, 266, 266, 283, 283, 309, 309, 320, 320, 350, 350, 361, 361, 390, 390, 406, 406, 416, 416, 437, 437, 470, 470, 476, 476, 665, 665], "q = (1/2, 0, 1/2)": [-307, -307, 70, 70, 73, 73, 86, 86, 95, 95, 104, 104, 108, 108, 134, 134, 144, 144, 152, 152, 156, 156, 179, 179, 183, 183, 193, 193, 210, 210, 242, 242, 252, 252, 269, 269, 285, 285, 307, 307, 317, 317, 336, 336, 354, 354, 398, 398, 419, 419, 427, 427, 434, 434, 462, 462, 474, 474, 664, 664], "q = (1/2, 1/2, 0)": [-267, -267, 75, 75, 81, 81, 88, 88, 94, 94, 98, 98, 106, 106, 117, 117, 122, 122, 154, 154, 164, 164, 175, 175, 198, 198, 207, 207, 216, 216, 246, 246, 258, 258, 268, 268, 299, 299, 301, 301, 318, 318, 330, 330, 342, 342, 391, 391, 405, 405, 422, 422, 434, 434, 454, 454, 480, 480, 675, 675], "q = (1/2, 1/2, 1/2)": [-92, -92, 65, 65, 71, 71, 96, 96, 102, 102, 104, 104, 110, 110, 110, 110, 125, 125, 148, 148, 170, 170, 177, 177, 200, 200, 201, 201, 224, 224, 238, 238, 255, 255, 276, 276, 293, 293, 310, 310, 318, 318, 331, 331, 340, 340, 378, 378, 407, 407, 415, 415, 418, 418, 440, 440, 498, 498, 681, 681], "q = (0, 0, 1/2)": [-89, -89, 57, 57, 62, 62, 89, 89, 103, 103, 107, 107, 120, 120, 128, 128, 135, 135, 145, 145, 161, 161, 181, 181, 191, 191, 202, 202, 223, 223, 246, 246, 254, 254, 269, 269, 290, 290, 295, 295, 315, 315, 353, 353, 368, 368, 396, 396, 398, 398, 408, 408, 429, 429, 458, 458, 497, 497, 671, 671]}, "dispersion_cm-1": {"(ζ, 0, 0)": {"ζ = 0": [-85, 0, 0, 0, 78, 86, 94, 103, 108, 108, 112, 116, 117, 118, 121, 137, 142, 145, 153, 165, 178, 180, 181, 182, 183, 195, 201, 203, 216, 231, 239, 243, 246, 260, 266, 283, 290, 292, 298, 300, 308, 326, 334, 336, 369, 377, 383, 390, 401, 403, 412, 415, 416, 430, 438, 495, 495, 501, 678, 680], "ζ = 1/4*": [-298, -220, 46, 51, 75, 76, 88, 93, 99, 101, 104, 107, 112, 113, 119, 131, 136, 137, 140, 144, 160, 160, 169, 185, 186, 194, 196, 209, 214, 220, 233, 238, 238, 263, 265, 272, 276, 290, 303, 306, 308, 324, 335, 348, 352, 368, 390, 399, 404, 406, 410, 418, 430, 431, 455, 482, 484, 486, 665, 670], "ζ = 1/2": [-432, -428, 64, 64, 72, 82, 82, 90, 91, 94, 99, 99, 106, 116, 131, 132, 146, 149, 149, 152, 163, 165, 171, 177, 187, 188, 204, 206, 208, 208, 216, 219, 257, 262, 263, 264, 293, 295, 307, 312, 314, 316, 340, 344, 348, 356, 404, 407, 425, 427, 428, 430, 433, 439, 456, 465, 470, 471, 653, 654]}, "(0, ζ, 0)": {"ζ = 0": [-85, 0, 0, 0, 78, 86, 94, 103, 108, 108, 112, 116, 117, 118, 121, 137, 142, 145, 153, 165, 178, 180, 181, 182, 183, 195, 201, 203, 216, 231, 239, 243, 246, 260, 266, 283, 290, 292, 298, 300, 308, 326, 334, 336, 369, 377, 383, 390, 401, 403, 412, 415, 416, 430, 438, 495, 495, 501, 678, 680], "ζ = 1/4*": [-254, -103, 42, 46, 81, 83, 87, 95, 97, 98, 110, 111, 112, 115, 121, 125, 128, 136, 139, 148, 165, 171, 177, 179, 184, 188, 198, 202, 216, 223, 238, 238, 253, 256, 259, 266, 285, 289, 303, 315, 317, 329, 338, 347, 358, 372, 379, 380, 399, 408, 410, 418, 433, 434, 435, 490, 492, 493, 671, 676], "ζ = 11/24*": [-317, -297, 68, 74, 75, 81, 83, 88, 90, 91, 105, 106, 113, 114, 120, 123, 139, 145, 147, 151, 172, 174, 176, 177, 184, 186, 196, 200, 218, 222, 236, 236, 253, 255, 265, 266, 283, 284, 309, 309, 319, 322, 347, 353, 358, 363, 387, 390, 405, 407, 415, 418, 437, 437, 464, 474, 476, 477, 665, 667], "ζ = 1/2": [-311, -311, 72, 72, 78, 78, 85, 85, 90, 90, 105, 105, 113, 113, 122, 122, 143, 143, 149, 149, 173, 173, 176, 176, 185, 185, 198, 198, 220, 220, 236, 236, 254, 254, 266, 266, 283, 283, 309, 309, 320, 320, 350, 350, 361, 361, 390, 390, 406, 406, 416, 416, 437, 437, 470, 470, 476, 476, 665, 665]}, "(0, 0, ζ)": {"ζ = 0": [-85, 0, 0, 0, 78, 86, 94, 103, 108, 108, 112, 116, 117, 118, 121, 137, 142, 145, 153, 165, 178, 180, 181, 182, 183, 195, 201, 203, 216, 231, 239, 243, 246, 260, 266, 283, 290, 292, 298, 300, 308, 326, 334, 336, 369, 377, 383, 390, 401, 403, 412, 415, 416, 430, 438, 495, 495, 501, 678, 680], "ζ = 1/4*": [-112, 31, 33, 56, 74, 77, 91, 98, 99, 109, 115, 117, 118, 122, 124, 133, 136, 139, 146, 155, 161, 171, 177, 180, 185, 190, 200, 213, 220, 233, 234, 245, 246, 266, 266, 278, 287, 288, 294, 303, 313, 321, 341, 350, 365, 378, 383, 397, 401, 404, 406, 410, 418, 429, 438, 487, 496, 499, 674, 676], "ζ = 1/3*": [-117, 40, 43, 61, 69, 74, 89, 90, 95, 106, 108, 117, 118, 124, 126, 130, 135, 136, 145, 148, 160, 167, 177, 183, 184, 193, 197, 215, 216, 229, 239, 246, 247, 265, 268, 271, 287, 290, 293, 300, 315, 319, 345, 355, 364, 376, 387, 397, 398, 404, 407, 409, 423, 429, 440, 479, 496, 498, 673, 673], "ζ = 1/2": [-89, -89, 57, 57, 62, 62, 89, 89, 103, 103, 107, 107, 120, 120, 128, 128, 135, 135, 145, 145, 161, 161, 181, 181, 191, 191, 202, 202, 223, 223, 246, 246, 254, 254, 269, 269, 290, 290, 295, 295, 315, 315, 353, 353, 368, 368, 396, 396, 398, 398, 408, 408, 429, 429, 458, 458, 497, 497, 671, 671]}}, "density_of_states": {"bin_width_cm-1": 40, "percent_of_modes": [0, 6, 15, 10, 11, 7, 8, 8, 7, 5, 10, 4, 3, 0, 0, 0, 3, 0], "percent_imaginary": 3.2}, "mean_frequency_cm-1": null, "zero_point_energy_meV_per_atom": null, "vibrational_entropy_J_per_K_mol_atoms": null, "isochoric_heat_capacity_J_per_K_mol_atoms": null}, "structure": {"cell": {"a": 5.871, "b": 5.99, "c": 10.209, "beta": 125.04}, "sites": [["Sr", "4e", 0.2603, 0.0437, 0.7497], ["Bi", "2a", 0, 0, 0], ["Zr", "2d", 0.5, 0, 0.5], ["O", "4e", 0.167, 0.0315, 0.2585], ["O", "4e", 0.2605, 0.6988, 0.0468], ["O", "4e", 0.3536, 0.2146, 0.05]], "relaxed_in": "r²SCAN", "starting_structure": "a calculated one from the Alexandria database"}, "ground_state": {"method": "r²SCAN", "program": "our DFT code", "energy_above_hull_meV_per_atom": 55, "magnetic_order": "none"}, "notes_on_the_results": {"notes": ["The imaginary modes weren't calculated again with more k-points, although too few can make one where the bands are steep.", "There are imaginary modes at 8 of the 8 wavevectors that were calculated. The lowest calculated mode is 433i cm⁻¹ at q = (0, 1/2, 1/2). It has 94% of its kinetic energy on O. O moves furthest. So the crystal, as calculated, would distort at 0 K.", "The sums over the modes don't count as values, since they need every mode to be real. With every imaginary mode, which is 3.2% of all, taken as a real one of the same size, the sums over the zone give a mean frequency of 260 cm⁻¹, a zero-point energy of 48.3 meV per atom, and at 298 K an entropy of 25.6 and a heat capacity of 21.4 J/(K·mol of atoms). The lowest gap in the spectrum runs from 501 to 653 cm⁻¹.", "It's calculated as a metal, without LO–TO splitting, so if the real crystal has a gap, the top of each band of modes may be too low.", "The remaining notes are on the crystal's structure and ground state.", "By the formula's charges, its Bi has a partly filled s shell, so in the real crystal those ions may split into two valences and open a gap. In our tests BaBiO₃, SrBiO₃ and BiO₂ were metals with one Bi site, but had gaps in lower forms with two."]}, "run_times": {"this_property": ["Our DFT code, r²SCAN single point, 145 runs: from 17 s (20 atoms, 192 k-points) to 90 s (40 atoms, 96 k-points) on 16 vCPUs (AMD EPYC), summing to 2.1 h.", "phonopy, phonon spectrum and thermal properties from given force constants (20 atoms): 2 s on 4 vCPUs (AMD EPYC).", "phonopy, phonon density of states from given force constants (20 atoms): 1 s on 4 vCPUs (AMD EPYC).", "phonopy, phonon dispersion from given force constants (20 atoms): 1 s on 4 vCPUs (AMD EPYC).", "Together these used 33 vCPU-hours."]}}